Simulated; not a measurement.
{"material": "ScAl₃ on ZnO(0001)", "family": "contacts to zinc oxide and gallium oxide", "design": {"semiconductor": "ZnO", "face": "(0001)", "contact": "ScAl3"}, "name": "ScAl₃ on ZnO(0001)", "semiconductor": "ZnO", "semiconductor_face": "(0001)", "contact": "ScAl3", "contact_structure": "Cu₃Au type", "contact_space_group": "Pm-3m", "spin": "none, so any magnetic order is left out", "terminating_element": null, "segregated_element": null, "method": "Periodic cells of alternating semiconductor and contact, each with two interfaces and its own orientation of the contact, which takes the strain. The learned potential PET-MAD chose each cell's endings and arrangement. Our DFT code then relaxed all but the semiconductor's middle in r²SCAN (PAW, 480 eV). A barrier joins r²SCAN's Fermi level to the bulk's HSE06 band edges through the electrostatic potential in that middle, with spin–orbit coupling in the valence edge. It is the named face's, and the interface energy is the mean of that face's and the opposite one's. The interface energy is against the bulk semiconductor and the strained contact, whose strain energy is the learned potential's, at the chemical potentials given, which are in the middle of any range that is left free, and against the pure element for any added atoms. That with no reservoir has each cell at the potentials that favour it least, of those that the two crystals allow. A relaxation has settled once its forces are under 0.12 eV/Å and the next step promises under 0.03 eV, or once they are under 0.35 eV/Å and two steps have gained under 0.03 eV.", "check_against_measurements": {"summary": "This method failed its comparison with measurements on such contacts. Against published electron barriers of 28 contacts on ZnO and β-Ga₂O₃, it was 0.57 eV off (root mean square), and 0.28 eV too low on average. The difference between two contacts was 0.75 eV off, which is worse than the 0.25 eV of predicting none, as it makes barriers vary with the metal far more than measured ones do. Compounds and interface energies are unchecked. That comparison came before the search was made to favour stoichiometric faces, and a rerun of most of its cases was still worse than predicting none. The calculated gaps of ZnO and β-Ga₂O₃ are only 2.50 and 4.19 eV, against a measured 3.35 (as quoted in Allen's thesis, University of Canterbury, 2008) and 4.88 (as quoted by Mock et al., Physical Review B 96, 245205, 2017), so hole barriers are probably too low. So these values are this method's, and aren't known to be a real contact's.", "properties": {}}, "notes": ["on this polar face the barrier is rough, as the potential's slope in the semiconductor's middle is followed in a straight line to the face", "every interface is clean and at 0 K; the search lets the outer 3 to 4 Å of each crystal mix, which for a reactive metal can take up most or all of the contact, as that may be only 11 Å thick", "the search is short and can miss the lowest arrangement, and the barriers have no image lowering or band bending", "the k-mesh is shifted to leave out the zone's centre, so states at a band's very edge aren't sampled; a negative barrier means that the Fermi level lies in the band, and its size is rough", "VASP supplied the band edges' small steps from the k-mesh to the true extrema, and the spin–orbit shift", "in choosing the cells, any more or less O than a stoichiometric face has was priced at whichever end of the semiconductor's range of chemical potentials favours it least", "the search could add or remove outer atoms, so the element that meets the contact needn't be the one that usually ends this face"], "caution": "Some of these results are doubtful; see the notes after them.", "electron_barrier_eV": -0.62, "hole_barrier_eV": 3.12, "hse06_band_gap_eV": 2.5, "interface_energy_J_per_m2": -5.57, "interface_energy_with_no_reservoir_J_per_m2": -2.3, "values_are": "means over the cells", "cells_without_a_result": 0, "barrier_standard_error_eV": 0.27, "barrier_standard_error_is": "from the 0.27 eV by which such a contact's cells usually scatter", "chemical_potentials_against_the_elements_eV": {"Zn": -1.64, "O": -1.64, "Sc": -0.98, "Al": -0.33}, "cells": [{"contact_face": "(111)", "contact_strains_percent": [-2.9, -2.9], "area_angstrom2": 27.3, "formula": "Al15O29Sc8Zn24", "electron_barrier_eV": -0.62, "hole_barrier_eV": 3.12, "interface_energy_J_per_m2": -5.57, "rough_electron_barrier_at_the_opposite_face_eV": -0.05, "depth_of_the_deepest_atom_whose_bonding_differs_from_the_bulks_angstrom": 5.3, "k_mesh": [6, 6, 1], "largest_force_eV_per_angstrom": 0.084, "relaxation_settled": true, "thickest_mixed_layer_angstrom": 2.8, "contact_atoms": 23, "contact_atoms_over_3.6_angstrom_from_the_semiconductors": 9, "structure_from_the_learned_potential": {"lattice_angstrom": [[0.0, 5.61, 0.0], [-4.858, -2.805, 0.0], [-1.348, 0.291, 37.869]], "species": ["Al", "Al", "Al", "O", "Sc", "Sc", "O", "O", "O", "Sc", "Al", "Zn", "Zn", "Zn", "O", "O", "O", "Zn", "Zn", "Zn", "O", "O", "O", "Zn", "Zn", "Zn", "O", "O", "O", "Zn", "Zn", "Zn", "O", "O", "O", "Zn", "Zn", "Zn", "O", "O", "O", "Zn", "Zn", "Zn", "O", "O", "O", "Zn", "Zn", "Zn", "Zn", "Zn", "Zn", "O", "O", "O", "Sc", "O", "O", "Sc", "O", "Al", "Al", "O", "Sc", "Al", "Al", "Al", "Al", "Al", "Sc", "Al", "Al", "Al", "Sc", "Al"], "cartesian_positions_angstrom": [[-0.001, 2.56, -15.898], [-2.651, 1.405, -15.978], [-2.544, 4.091, -15.986], [-1.869, -1.068, -14.355], [-0.075, 5.532, -14.403], [-1.59, 2.872, -13.016], [0.115, 4.04, -12.764], [-3.586, 3.503, -12.864], [-1.278, 0.858, -12.772], [-3.149, -0.052, -12.968], [0.024, -0.006, -11.673], [-1.919, 4.528, -10.152], [-2.92, 1.78, -10.076], [-4.784, -0.623, -10.084], [-1.646, 4.659, -8.182], [-4.854, -0.908, -8.128], [-3.212, 1.857, -8.123], [-0.008, -0.006, -7.587], [-1.614, 2.816, -7.463], [-3.228, -0.004, -7.462], [-3.237, -0.0, -5.515], [-0.003, -0.001, -5.598], [-1.619, 2.808, -5.516], [-0.0, 1.85, -4.898], [-1.603, 4.684, -4.893], [-3.255, 1.879, -4.898], [0.0, 1.87, -2.929], [-1.619, 4.675, -2.929], [-3.239, 1.87, -2.929], [-3.239, 0.0, -2.296], [0.0, 0.0, -2.296], [-1.619, 2.805, -2.296], [-3.239, 0.0, -0.316], [0.0, 0.0, -0.316], [-1.619, 2.805, -0.316], [0.0, 1.87, 0.316], [-1.619, 4.675, 0.316], [-3.239, 1.87, 0.316], [0.0, 1.87, 2.296], [-1.619, 4.675, 2.296], [-3.239, 1.87, 2.296], [-3.239, 0.0, 2.929], [0.0, 0.0, 2.929], [-1.619, 2.805, 2.929], [-3.276, 0.039, 4.91], [0.013, -0.016, 4.942], [-1.616, 2.777, 4.927], [0.002, 1.863, 5.605], [-1.676, 4.66, 5.499], [-3.224, 1.862, 5.631], [-0.923, -0.325, 7.71], [-0.817, 2.29, 7.99], [-3.28, -1.426, 7.68], [-2.881, 2.183, 7.725], [-0.383, 4.069, 9.178], [-3.214, -0.914, 9.832], [-3.227, 1.124, 9.473], [-1.235, 1.574, 9.897], [1.469, -0.23, 11.134], [-1.59, -1.946, 10.739], [0.108, 2.866, 11.717], [0.198, 1.208, 10.933], [0.642, 4.398, 12.454], [-0.835, -0.151, 12.016], [-1.235, 0.18, 14.141], [-1.257, 3.004, 14.72], [-3.669, -1.216, 14.733], [-3.618, 1.614, 14.881], [-2.852, 0.148, 17.026], [-0.46, 1.561, 16.968], [-2.872, 2.972, 17.298], [-0.47, 4.395, 17.015], [0.278, 0.151, 19.552], [-2.103, -1.249, 19.772], [0.321, 2.958, 19.383], [-2.099, 1.518, 19.703]]}, "structure_relaxed_in_r2scan": {"lattice_angstrom": [[0.0, 5.61, 0.0], [-4.858, -2.805, 0.0], [-1.42, 0.224, 37.981]], "species": ["Al", "Al", "Al", "O", "Sc", "Sc", "O", "O", "O", "Sc", "Al", "Zn", "Zn", "Zn", "O", "O", "O", "Zn", "Zn", "Zn", "O", "O", "O", "Zn", "Zn", "Zn", "O", "O", "O", "Zn", "Zn", "Zn", "O", "O", "O", "Zn", "Zn", "Zn", "O", "O", "O", "Zn", "Zn", "Zn", "O", "O", "O", "Zn", "Zn", "Zn", "Zn", "Zn", "Zn", "O", "O", "O", "Sc", "O", "O", "Sc", "O", "Al", "Al", "O", "Sc", "Al", "Al", "Al", "Al", "Al", "Sc", "Al", "Al", "Al", "Sc", "Al"], "cartesian_positions_angstrom": [[0.048, 2.506, -16.102], [-2.614, 1.368, -16.19], [-2.505, 4.029, -16.228], [-1.811, -1.103, -14.636], [0.004, 5.47, -14.584], [-1.532, 2.815, -13.331], [0.132, 3.996, -12.911], [-3.504, 3.48, -13.039], [-1.222, 0.797, -12.977], [-3.104, -0.083, -13.306], [0.099, -0.023, -11.858], [-1.87, 4.717, -10.156], [-2.976, 1.956, -10.106], [-5.046, -0.968, -10.072], [-1.647, 4.68, -8.182], [-4.873, -0.922, -8.117], [-3.234, 1.883, -8.139], [-0.017, -0.01, -7.534], [-1.63, 2.832, -7.482], [-3.248, 0.016, -7.511], [-3.245, 0.006, -5.543], [-0.011, 0.002, -5.558], [-1.627, 2.814, -5.526], [-0.004, 1.869, -4.905], [-1.626, 4.688, -4.897], [-3.252, 1.876, -4.903], [0.0, 1.87, -2.929], [-1.619, 4.675, -2.929], [-3.239, 1.87, -2.929], [-3.239, 0.0, -2.296], [0.0, 0.0, -2.296], [-1.619, 2.805, -2.296], [-3.239, 0.0, -0.316], [0.0, 0.0, -0.316], [-1.619, 2.805, -0.316], [0.0, 1.87, 0.316], [-1.619, 4.675, 0.316], [-3.239, 1.87, 0.316], [0.0, 1.87, 2.296], [-1.619, 4.675, 2.296], [-3.239, 1.87, 2.296], [-3.239, 0.0, 2.929], [0.0, 0.0, 2.929], [-1.619, 2.805, 2.929], [-3.27, 0.041, 4.902], [0.031, -0.018, 4.931], [-1.607, 2.782, 4.927], [0.014, 1.861, 5.596], [-1.665, 4.668, 5.511], [-3.209, 1.861, 5.658], [-0.878, -0.252, 7.673], [-0.843, 2.334, 7.977], [-3.272, -1.403, 7.687], [-2.889, 2.22, 7.72], [-0.376, 4.17, 9.107], [-3.162, -0.863, 9.657], [-3.239, 1.192, 9.546], [-1.209, 1.671, 9.898], [1.499, -0.053, 11.105], [-1.531, -1.808, 10.746], [0.353, 3.064, 11.492], [0.254, 1.335, 10.875], [0.714, 4.562, 12.422], [-0.834, -0.114, 11.932], [-1.305, 0.098, 14.077], [-1.32, 2.906, 14.583], [-3.723, -1.346, 14.616], [-3.685, 1.517, 14.826], [-2.918, 0.051, 16.963], [-0.494, 1.487, 16.882], [-2.919, 2.876, 17.22], [-0.524, 4.289, 16.922], [0.191, 0.075, 19.438], [-2.18, -1.339, 19.668], [0.248, 2.88, 19.311], [-2.166, 1.445, 19.593]]}}], "notes_on_the_results": {"notes": ["in cell 1 one or more of the contact's atoms have at least four O neighbours, as in their oxide, which the mixed layer's thickness can miss; the barrier is that of this reacted interface", "in cell 1 the two interfaces together hold much more O than the semiconductor's formula gives, as the search could add and remove atoms; a real contact with less O to draw on could have another barrier", "at electron barriers under 0.37 eV the Fermi level is inside r²SCAN's own conduction band, whose electrons may hold the barrier up", "in its cell the two crystals have mixed, so the interface isn't abrupt: the barrier there is that of the mixed layer found, and not of the contact's own crystal and face, and the interface energy includes the heat of that reaction, as far as this thin cell and short search let it go", "the search could add or remove atoms at the chemical potentials given, as if from a reservoir, and the interface energy includes what that gained; had the two crystals been their only source, with pure elements left over, the same cells would give −2.30 J/m², or less if those elements reacted in turn"]}, "run_times": ["structure search with the learned potential PET-MAD, 2 runs (76 to 126 atoms): 390 to 641 s each on 16 vCPUs (AMD EPYC).", "r²SCAN relaxation in our DFT code (76 atoms): 281 s on 16 vCPUs (Intel Xeon).", "r²SCAN single point in our DFT code (76 atoms): 159 s on 16 vCPUs (AMD EPYC)."]}